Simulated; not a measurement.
{"formula": "KCu2Mg2V3O12", "space_group": "C2/c", "property": "band gap", "method": {"name": "HSE06, without phonons or spin–orbit coupling", "program": "dft", "known_error": "In our tests on nine magnetic oxides of copper, HSE06's gap was always wider than the measured one, by 1.4 eV on average."}, "notes": ["Excitations within a partly filled d shell can absorb light far below this gap.", "Coordinates of k are in the reciprocal axes of the conventional cell.", "The remaining notes are on the crystal's structure and ground state.", "r²SCAN can choose the wrong magnetic order, or give one to a crystal that really has none."], "values": {"band_gap_eV": 3.47, "gap_type": "direct", "valence_top_at": "zone-boundary point k = (0.5, 0.5, 0)", "conduction_bottom_at": "zone-boundary point k = (0.5, 0.5, 0)", "least_direct_gap_eV": 3.47, "sizes_of_the_largest_moments_within_atomic_spheres_μB": {"Cu": 0.78}}, "structure": {"cell": {"a": 12.076, "b": 12.589, "c": 6.974, "beta": 112.55}, "sites": [["K", "4e", 0, 0.0073, 0.25], ["Cu", "4e", 0, 0.4949, 0.25], ["Cu", "4e", 0, 0.7327, 0.25], ["Mg", "8f", 0.213, 0.16, 0.622], ["V", "4e", 0, 0.2849, 0.25], ["V", "8f", 0.2344, 0.1206, 0.1184], ["O", "8f", 0.0378, 0.2088, 0.4666], ["O", "8f", 0.1092, 0.3798, 0.2675], ["O", "8f", 0.1114, 0.3894, 0.8265], ["O", "8f", 0.1541, 0.1753, 0.8748], ["O", "8f", 0.1798, 0.0017, 0.6115], ["O", "8f", 0.2172, 0.1869, 0.3191]], "relaxed_in": "r²SCAN", "starting_structure": "a measured one from the Crystallography Open Database"}, "ground_state": {"method": "r²SCAN", "program": "dft", "energy_above_hull_meV_per_atom": 17, "band_gap_eV": 1.02, "magnetic_order": "antiferromagnetic"}, "notes_on_the_results": {"notes": ["The valence bands are as high at Γ, to within 0.01 eV."]}, "run_times": {"this_property": ["HSE06 single point with band energies (40 atoms, 18 k-points, bands at 6 k-points, spin-polarised): 99 s on 32 vCPUs (AMD EPYC)."]}}